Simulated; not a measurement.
{"formula": "TiSn3O8", "space_group": "Immm", "property": "point defect", "of": {"defect": "O vacancy", "site": ["O", "8m", 0.2392, 0, 0.1906]}, "method": {"name": "HSE06 supercell at one k-point, with the atoms relaxed from where r²SCAN left them after a search in PBEsol, and corrected for its size, with r²SCAN's changes of energy in a larger supercell of 252 atoms", "program": "VASP 6.6.1, with our DFT code for the band gap and the permittivities, and pydefect 0.10.1 for the correction", "known_error": "Seven anion vacancies' levels were 0.5 eV from measured ones on average; those tests had no larger supercell and no relaxation in the hybrid."}, "notes": ["An element's sites are numbered in the order in which the structure lists them.", "In such a compound of Ti, HSE06's gap may be too wide as well as too narrow, and the levels' depths err with it.", "The remaining notes are on the crystal's structure and ground state.", "The gap in r²SCAN is typically 20 to 30% too narrow, by our tests."], "caution": "Some of these results are doubtful; see the notes after them.", "values": {"host_band_gap_eV": 3.78, "stable_charges": [2, 0], "further_charges_may_be_stable": true, "transition_levels": [{"charges": "+2/0", "above_valence_band_eV": 2.67, "below_conduction_band_eV": 1.11}]}, "structure": {"cell": {"a": 6.291, "b": 6.669, "c": 6.681}, "sites": [["Ti", "2a", 0, 0, 0], ["Sn", "2b", 0, 0.5, 0.5], ["Sn", "4f", 0.2492, 0.5, 0], ["O", "4g", 0, 0.2997, 0], ["O", "4h", 0, 0.1964, 0.5], ["O", "8m", 0.2392, 0, 0.1906]], "relaxed_in": "r²SCAN", "starting_structure": "an ordered model of a disordered alloy, made by putting other elements into a structure from the Materials Project or the Crystallography Open Database and relaxing it with the learned potential PET-OMat"}, "ground_state": {"method": "r²SCAN", "program": "our DFT code", "energy_above_hull_meV_per_atom": 28, "magnetic_order": "none"}, "notes_on_the_results": {"notes": ["Charges from +2 to 0 were calculated, in a supercell of 96 atoms whose images lie 11.3 Å apart. There, at one mean-value k-point, away from Γ, VASP relaxed 22 defect structures with PBEsol, and then, with r²SCAN, the best at each charge that the defect held. A relaxation stops, often at its first step in the second functional, once it is predicted to gain under 4 meV more in the first or 8 meV in the second, and that gain is counted. One that runs out of steps may have up to 50 meV left. The size correction (after Kumagai and Oba) uses a static permittivity of 19 to 23 by axis. Each of three sites of O had its own search through the charges. The numbers here are for the site O3, on which the defect costs least in r²SCAN, to within 0.1 eV, in mid-gap.", "VASP then relaxed the perfect cell and three of the defect's structures in HSE06, on the same lattice. The perfect cell's atoms moved by up to 0.01 Å, which gained 0.01 eV, and the defect's structures were given the same moves beforehand. The valence-band top is the perfect cell's highest level, moved by r²SCAN's step from its k-point to the true top. The gap of 3.78 eV is HSE06's by our DFT code on r²SCAN's structure, plus the 0.02 eV by which relaxing widened it at the cell's k-point. These values leave out spin–orbit coupling, which hardly changes the ground state's gap.", "With r²SCAN, VASP also relaxed the states that are stable or nearly so in a larger supercell, of 252 atoms whose images lie 14.8 Å apart, and corrected them likewise. That changed their energies by −0.10 eV at +2, −0.03 eV at +1 and +0.02 eV at 0. HSE06 wasn't run in that cell, and its energies at those charges are given the same changes.", "As the Fermi level rises through the gap, the defect's charge goes from +2 to 0. (+2/0) lies 2.67 eV above the valence-band top and 1.11 eV below the conduction-band bottom. It takes more than one electron at once (negative U), and there the charge +1 lies 0.24 eV higher.", "Counting from the valence-band top, the study from r²SCAN's energies, in HSE06's gap of 3.76 eV on r²SCAN's structure, has (+2/0) at 2.55 eV.", "At a charge of +2, its nearest Ti (at first 1.97 Å away) moves about 0.3 Å outwards, and its 2 nearest Sn (at first 2.07 Å away) move about 0.25 Å outwards. At a charge of 0, its nearest Ti (at first 1.97 Å away) moves about 0.3 Å outwards, and its 2 nearest Sn (at first 2.07 Å away) move about 0.25 Å inwards.", "The defect's own relaxation in HSE06 gained 0.03 eV at +2, 0.02 eV at +1 and 0.02 eV at 0.", "The following capture's numbers are only for information, and aren't settled, since one of its two states isn't counted as stable. At a charge of 0 the defect can capture a hole from the valence-band top, which frees 2.43 eV. The atoms then move, by 5.0 amu^½ Å in mass-weighted distance, and give 1.43 eV to phonons, so the emission peaks at 1.00 eV. Of that relaxation, 0.35 eV is the correction for the cell's size, mostly for the ions' polarisation beyond it. The motion and its forces are only those within the cell. By the forces that set off that motion, the phonons' mean energy is 46 meV, and so the Huang–Rhys factor is 31. That makes the band 0.60 eV wide at half its height in the cold, and 0.72 eV at 300 K. The two states' parabolas cross 0.17 eV up, which is the classical barrier to capture without light. Any error in HSE06's gap passes into these energies. This capture is at the level (+1/0), 2.43 eV above the valence-band top and 1.35 eV below the conduction-band bottom. That isn't among the levels above, since the state at a charge of +1 misses being stable by 0.24 eV where it comes nearest. In that state, with one unpaired electron, its nearest Ti (at first 1.97 Å away) moves about 0.3 Å outwards, and its 2 nearest Sn (at first 2.07 Å away) move about 0.05 Å outwards.", "No run was made at a negative charge, since the search stops where PBEsol shows no level of the defect's own for more electrons, so such a state isn't ruled out.", "The levels on the other sites are only for information, and are from r²SCAN's energies in the first supercell, counted from HSE06's valence-band top. On O1 it costs 0.16 eV more in mid-gap, and has (+2/0) at 2.33 eV. On O2 it costs 0.53 eV more in mid-gap, and has (+2/0) at 2.21 eV; (0/−1) at 3.47 eV; (−1/−2) at 3.74 eV. Another site is within 0.1 eV of the cheapest somewhere in the gap, and its donor, acceptor and deepest levels may differ from the reported site's by over 0.25 eV, so the real crystal may have both sites' levels."]}, "run_times": {"this_property": ["Our DFT code, r²SCAN single point (12 atoms, 4×4×4 k-mesh): 6 s on 4 vCPUs (Intel Xeon Platinum 8375C).", "Our DFT code, HSE06 single point with band energies (12 atoms, 4×4×4 k-mesh, bands at 1 k-point): 25 s on 16 vCPUs (Intel Xeon).", "Our DFT code, r²SCAN single point with band energies (12 atoms, 5×5×5 k-mesh, bands at 4 k-points): 8 s on 4 vCPUs (Intel Xeon 6975P-C).", "Our DFT code, r²SCAN DFPT Γ-point phonons, permittivity and Born charges with their ground state (12 atoms, 108 k-points, further k-points of its own for the field's response): 29 s on 16 vCPUs (Intel Xeon).", "pydefect, finite-size charge corrections, 30 runs: 2 to 3 s each on 4 vCPUs (AMD EPYC), summing to 62 s.", "Its runs, timed or not, include those on the perfect crystal, and the semilocal search for the defect's structures."]}}